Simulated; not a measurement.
{"material": "amorphous SiO₂/largely crystalline HfO₂ with an oxide layer of 50% In and 50% Th", "family": "dipole layers between amorphous silica and largely crystalline hafnia", "design": {"dopant": "Th", "codopant": "In", "share": 50}, "added_cations_1e14_per_cm2": {"In": 3.63, "Th": 3.63}, "method": "Learned potentials made this structure. NEP89 quenched the two films, and PET-MAD relaxed them, and then, with every mass set to 25 u, melted the middle of the stack at 5000 K, held it at 3200 K for 4.5 ps, cooled it to 1400 K in 9 ps and then to 100 K, and relaxed it. r²SCAN at 500 eV (PAW, Γ point, dipole correction) then relaxed it for up to 12 steps, towards 0.12 eV/Å. Atoms tagged 0 stayed where the potentials put them, and those tagged 2 moved as one body. The undoped stacks' and crystalline oxides' values were calculated beforehand in the DFT code, with the same PAW files. A threshold shift is the vacuum step of a blank, which is the same stack with a layer of HfO₂, less this stack's.", "check_against_measurements": "This method missed its check: for six elements, differences between mean shifts were 0.32 V off, where 0.25 was allowed and predicting no change gives 0.44. That supports a large change's direction, and not its size. The other quantities are unchecked. No measured shift was compared for In. No measured shift was compared for Th.", "limits": "There is no silicon channel, gate metal or fixed charge, and the layer was put at the interface by hand. The potentials have no explicit long-range electrostatics. PET-MAD's energies favour large dipoles more than r²SCAN's do, so it probably exaggerates differences between layers. The slab's free faces can set its gap. The melt's height is fixed by an assumed volume for each oxide, which the added thickness mostly repeats.", "note": "This is one small glass. Its step scatters from glass to glass by 0.6 to 1.2 V, depending on the layer, so only the mean of many is a prediction. A state's shares are as the DFT code divides it among the atoms, and another division would give other shares.", "zero_of_the_shifts": "The blank only adds HfO₂ to HfO₂, which should shift nothing, yet its vacuum step lies 0.26 ± 0.05 V from that of the stack with no layer, for an unknown cause. So the zero of these shifts is unsure by about that much, and those from the blank were mostly more negative than the measured ones. This layer's mean shift is negative from the blank and positive from the stack with no layer, so the calculation doesn't show which way it moves a threshold.", "threshold_shift_of_all_cells_V": {"mean": -0.2, "standard_error": 0.065, "cells": 126, "mean_from_the_stack_with_no_layer": 0.063}, "r2SCAN": {"vacuum_step_hafnia_less_silica_eV": -0.542, "slab_gap_eV": 3.179, "highest_filled_state_shares": {"Si": 0.0, "O": 0.95, "Hf": 0.02, "In": 0.01, "Th": 0.02}, "lowest_empty_state_shares": {"Si": 0.06, "O": 0.56, "Hf": 0.01, "In": 0.37, "Th": 0.01}, "threshold_shift_V": -0.619, "largest_force_left_eV_per_angstrom": 0.102, "dopants": {"In": {"effective_coordination_number": 4.2, "oxygen_bond_angstrom": 2.088, "share_of_its_oxygens_on_Si": 0.43, "share_of_its_oxygens_on_Hf": 0.43}, "Th": {"effective_coordination_number": 5.36, "oxygen_bond_angstrom": 2.309, "share_of_its_oxygens_on_Si": 0.37, "share_of_its_oxygens_on_Hf": 0.58}}, "Si_O_Si_bridges": 41, "oxygens_on_one_Si": 14, "O_O_bonds": 0}, "structure_from_the_learned_potentials": {"cell_angstrom": [10.5, 10.5, 30.0], "elements": "Si Si O O Si O Si O Si Si O O O O O O Si O O Si O O Si O O O O O Si O O O O Si O O Si Si O O Si O Si Si O O Si Si O O O O O O Si O O O O O O O Si O O Si O Si Si O O Si O O O O O O Hf O Hf O O O Hf O O O O O O O Hf O O Hf O O O Hf O Hf Hf Hf Hf O Hf O Hf Hf O Hf O O O O O Hf O O Hf Hf O O Hf Hf O O O O O O O O O Hf Hf O O O Hf O Hf Hf In Th O O O O Th In O Th O O In O O O O O Th O In O", "tags": "0101000011100001110111100100111111100110000111000101011000111001111011102221111221112111112212221111212212212112212121122121211112111222112111121111111111111111111111", "positions_angstrom": [[4.026, 0.804, 6.283], [7.241, 2.131, 14.867], [7.85, 9.579, 5.436], [7.693, 6.68, 9.993], [6.425, 9.243, 6.194], [7.815, 1.216, 8.65], [9.622, 6.257, 6.112], [5.628, 2.714, 8.93], [4.4, 0.341, 13.076], [1.761, 3.288, 10.402], [1.072, 5.782, 12.042], [0.784, 2.546, 5.592], [5.471, 4.987, 5.643], [0.204, 5.222, 5.411], [9.85, 6.064, 7.73], [3.265, 10.26, 12.068], [7.182, 2.528, 9.386], [2.089, 9.873, 9.635], [6.724, 6.075, 7.704], [7.069, 5.455, 9.139], [0.449, 4.144, 9.848], [3.296, 3.936, 10.196], [1.225, 4.518, 13.054], [9.876, 7.841, 5.765], [8.093, 5.905, 5.602], [4.5, 1.932, 12.884], [2.8, 4.302, 5.531], [1.184, 4.244, 7.604], [8.432, 7.927, 10.714], [7.257, 2.323, 10.974], [1.228, 6.478, 9.408], [1.96, 1.911, 9.561], [5.846, 2.128, 15.686], [4.595, 3.966, 9.245], [5.636, 5.095, 9.952], [3.598, 0.368, 7.816], [8.024, 10.09, 8.56], [0.969, 6.942, 10.96], [4.192, 0.036, 14.654], [4.524, 2.376, 6.126], [1.084, 0.961, 5.895], [5.212, 10.276, 5.81], [9.383, 9.387, 6.006], [6.332, 8.544, 12.979], [7.14, 3.084, 13.554], [8.026, 9.459, 16.609], [1.238, 4.073, 5.992], [2.177, 0.593, 8.605], [4.113, 4.438, 7.783], [9.494, 8.463, 14.602], [6.049, 7.687, 5.796], [2.065, 8.031, 11.367], [2.629, 0.649, 5.414], [8.268, 9.372, 9.978], [8.071, 3.073, 12.201], [6.734, 9.429, 7.796], [9.28, 9.691, 7.612], [1.032, 0.646, 7.482], [7.837, 4.012, 8.984], [1.518, 3.243, 12.011], [9.967, 7.598, 10.987], [10.432, 10.447, 5.313], [4.257, 4.004, 6.226], [5.74, 9.98, 12.572], [7.839, 0.719, 14.426], [2.042, 9.646, 11.249], [0.666, 10.217, 11.853], [0.467, 5.274, 8.624], [8.112, 8.335, 15.465], [7.742, 8.279, 12.146], [6.552, 4.711, 17.056], [6.55, 6.152, 6.109], [5.46, 9.743, 23.875], [7.926, 8.324, 22.532], [2.91, 9.866, 23.988], [0.533, 8.43, 18.396], [3.151, 2.852, 20.434], [0.093, 1.355, 21.951], [1.917, 2.826, 18.268], [10.433, 9.894, 24.031], [9.762, 1.32, 23.678], [3.018, 8.045, 18.35], [0.142, 8.08, 21.921], [0.86, 6.351, 16.66], [9.528, 4.657, 23.545], [10.448, 4.476, 14.044], [5.34, 6.094, 19.21], [2.754, 4.668, 18.421], [5.502, 3.145, 19.626], [0.235, 4.682, 21.945], [3.021, 6.524, 23.916], [7.95, 4.472, 22.361], [4.738, 1.213, 19.971], [0.525, 2.983, 23.825], [8.394, 6.349, 24.006], [6.681, 9.928, 22.305], [2.565, 4.685, 13.976], [8.6, 1.074, 18.142], [3.242, 2.5, 16.232], [1.776, 6.496, 18.485], [5.489, 1.268, 22.069], [4.499, 7.95, 19.798], [4.165, 8.206, 23.426], [1.854, 2.979, 22.299], [7.36, 9.77, 18.526], [2.677, 8.233, 22.012], [1.566, 9.93, 22.382], [8.042, 4.665, 11.823], [4.216, 1.02, 23.679], [9.925, 1.168, 19.865], [8.454, 6.333, 20.853], [9.587, 7.999, 23.583], [0.334, 6.409, 23.887], [5.311, 5.022, 21.849], [2.755, 4.771, 22.071], [0.501, 3.238, 16.858], [5.742, 1.71, 24.687], [4.095, 4.652, 20.149], [8.924, 9.832, 20.038], [8.612, 2.929, 24.387], [6.891, 6.298, 22.488], [9.416, 4.534, 20.242], [8.0, 0.839, 22.957], [0.306, 6.161, 19.774], [4.284, 4.907, 23.58], [6.278, 6.635, 17.405], [2.58, 10.04, 16.72], [5.736, 0.837, 18.078], [5.681, 8.564, 18.304], [3.441, 2.984, 23.749], [1.057, 10.213, 20.447], [8.518, 2.692, 20.238], [0.235, 0.294, 14.974], [5.513, 6.736, 23.863], [2.695, 1.115, 22.157], [1.648, 6.434, 22.318], [4.219, 0.822, 16.52], [5.418, 8.084, 21.714], [5.973, 4.262, 24.367], [8.024, 7.785, 18.653], [2.12, 9.9, 18.762], [2.359, 7.788, 14.376], [9.534, 7.869, 19.868], [6.802, 2.777, 23.447], [3.889, 6.484, 14.42], [9.459, 0.024, 13.103], [4.812, 6.821, 16.201], [0.548, 3.064, 19.789], [3.251, 1.246, 18.469], [8.937, 4.606, 18.309], [9.649, 4.946, 16.075], [6.248, 5.393, 12.364], [8.392, 2.79, 15.884], [1.101, 8.657, 15.74], [6.806, 8.516, 14.506], [6.379, 10.34, 20.343], [9.963, 1.389, 16.501], [5.15, 4.891, 13.941], [9.355, 2.16, 12.44], [3.005, 6.458, 20.325], [8.019, 6.812, 16.067], [3.74, 9.873, 20.08], [7.142, 2.962, 18.1], [5.368, 7.266, 12.68], [4.053, 3.2, 14.422], [0.695, 0.928, 18.221]]}, "structure_after_r2SCAN": {"cell_angstrom": [10.5, 10.5, 30.0], "elements": "Si Si O O Si O Si O Si Si O O O O O O Si O O Si O O Si O O O O O Si O O O O Si O O Si Si O O Si O Si Si O O Si Si O O O O O O Si O O O O O O O Si O O Si O Si Si O O Si O O O O O O Hf O Hf O O O Hf O O O O O O O Hf O O Hf O O O Hf O Hf Hf Hf Hf O Hf O Hf Hf O Hf O O O O O Hf O O Hf Hf O O Hf Hf O O O O O O O O O Hf Hf O O O Hf O Hf Hf In Th O O O O Th In O Th O O In O O O O O Th O In O", "tags": "0101000011100001110111100100111111100110000111000101011000111001111011102221111221112111112212221111212212212112212121122121211112111222112111121111111111111111111111", "positions_angstrom": [[4.026, 0.804, 6.283], [7.211, 1.968, 14.739], [7.85, 9.579, 5.436], [7.761, 6.642, 9.952], [6.425, 9.243, 6.194], [7.815, 1.216, 8.65], [9.622, 6.257, 6.112], [5.628, 2.714, 8.93], [4.46, 0.23, 12.956], [1.764, 3.276, 10.382], [1.127, 5.736, 12.045], [0.784, 2.546, 5.592], [5.471, 4.987, 5.643], [0.204, 5.222, 5.411], [9.85, 6.064, 7.73], [3.319, 10.225, 11.926], [7.18, 2.527, 9.379], [2.086, 9.821, 9.563], [6.724, 6.075, 7.704], [7.09, 5.435, 9.121], [0.442, 4.131, 9.837], [3.294, 3.934, 10.178], [1.204, 4.436, 13.037], [9.876, 7.841, 5.765], [8.093, 5.905, 5.602], [4.585, 1.822, 12.805], [2.8, 4.302, 5.531], [1.184, 4.244, 7.604], [8.481, 7.884, 10.683], [7.239, 2.336, 10.963], [1.255, 6.452, 9.399], [1.963, 1.898, 9.552], [5.82, 1.99, 15.566], [4.602, 3.965, 9.244], [5.665, 5.079, 9.944], [3.598, 0.368, 7.816], [8.024, 10.09, 8.56], [1.016, 6.896, 10.961], [4.237, -0.136, 14.514], [4.524, 2.376, 6.126], [1.084, 0.961, 5.895], [5.212, 10.276, 5.81], [9.383, 9.387, 6.006], [6.345, 8.432, 12.905], [7.235, 3.063, 13.534], [8.207, 9.325, 16.48], [1.238, 4.073, 5.992], [2.177, 0.593, 8.605], [4.113, 4.438, 7.783], [9.479, 8.293, 14.384], [6.049, 7.687, 5.796], [2.14, 7.969, 11.315], [2.629, 0.649, 5.414], [8.3, 9.341, 9.962], [8.144, 3.03, 12.163], [6.734, 9.429, 7.796], [9.28, 9.691, 7.612], [1.032, 0.646, 7.482], [7.849, 3.992, 8.941], [1.531, 3.189, 11.981], [10.016, 7.564, 10.976], [10.432, 10.447, 5.313], [4.257, 4.004, 6.226], [5.759, 9.843, 12.429], [7.73, 0.57, 14.175], [2.084, 9.58, 11.171], [0.715, 10.139, 11.769], [0.467, 5.274, 8.624], [8.145, 8.206, 15.317], [7.774, 8.199, 12.104], [6.911, 4.505, 16.8], [6.55, 6.152, 6.109], [5.391, 9.442, 23.733], [7.857, 8.023, 22.391], [2.841, 9.566, 23.846], [0.538, 8.135, 18.294], [3.233, 2.543, 20.365], [0.033, 1.035, 21.82], [1.879, 2.546, 18.054], [10.364, 9.594, 23.889], [9.693, 1.019, 23.536], [3.019, 7.746, 18.186], [0.076, 7.808, 21.793], [0.796, 6.083, 16.576], [9.46, 4.357, 23.404], [10.369, 4.362, 13.931], [5.39, 5.783, 19.015], [2.714, 4.37, 18.313], [5.503, 2.868, 19.442], [0.19, 4.362, 21.838], [2.952, 6.224, 23.774], [7.881, 4.171, 22.22], [4.708, 0.944, 19.831], [0.456, 2.682, 23.683], [8.326, 6.049, 23.864], [6.612, 9.628, 22.163], [2.503, 4.541, 14.014], [8.575, 0.843, 18.08], [3.21, 2.253, 16.128], [1.758, 6.219, 18.378], [5.42, 0.967, 21.928], [4.525, 7.654, 19.603], [4.096, 7.906, 23.285], [1.786, 2.678, 22.157], [7.374, 9.511, 18.404], [2.608, 7.933, 21.87], [1.497, 9.629, 22.24], [8.126, 4.626, 11.787], [4.148, 0.719, 23.537], [9.934, 0.891, 19.75], [8.436, 6.044, 20.71], [9.518, 7.698, 23.441], [0.266, 6.109, 23.745], [5.264, 4.7, 21.712], [2.686, 4.471, 21.93], [0.454, 2.947, 16.715], [5.673, 1.41, 24.545], [4.088, 4.351, 19.995], [8.916, 9.548, 19.914], [8.543, 2.629, 24.245], [6.822, 5.998, 22.347], [9.421, 4.25, 20.152], [7.931, 0.539, 22.816], [0.382, 5.914, 19.787], [4.215, 4.606, 23.439], [6.343, 6.37, 17.248], [2.583, 9.767, 16.577], [5.741, 0.583, 17.912], [5.715, 8.297, 18.105], [3.372, 2.683, 23.608], [1.041, 9.924, 20.298], [8.519, 2.429, 20.134], [0.236, 0.069, 14.846], [5.444, 6.435, 23.721], [2.626, 0.815, 22.016], [1.579, 6.133, 22.176], [4.2, 0.569, 16.391], [5.359, 7.782, 21.562], [5.904, 3.962, 24.225], [8.049, 7.53, 18.494], [2.13, 9.611, 18.627], [2.358, 7.628, 14.282], [9.535, 7.596, 19.752], [6.733, 2.476, 23.306], [3.876, 6.329, 14.298], [9.473, -0.088, 12.983], [4.868, 6.489, 16.061], [0.598, 2.742, 19.702], [3.226, 0.974, 18.339], [9.041, 4.318, 18.228], [9.536, 4.704, 15.999], [6.292, 5.267, 12.305], [8.398, 2.462, 15.798], [1.025, 8.391, 15.648], [6.782, 8.421, 14.448], [6.357, 10.046, 20.192], [9.916, 1.073, 16.401], [5.071, 4.718, 13.75], [9.397, 2.069, 12.326], [3.083, 6.182, 20.17], [8.064, 6.696, 15.915], [3.743, 9.572, 19.918], [7.153, 2.704, 17.99], [5.412, 7.139, 12.599], [4.015, 3.04, 14.342], [0.674, 0.621, 18.077]]}, "run_times": ["melt and quench of 2 cells with the learned potential PET-MAD, 64 runs (166 atoms): 2,127 to 7,478 s each on 4 vCPUs (AMD EPYC, Intel Xeon).", "r²SCAN relaxation, 128 runs (166 atoms): 109 to 1,569 s each on 16 vCPUs (AMD EPYC, Intel Xeon).", "HSE06 single point, 4 runs (166 atoms): 486 to 1,029 s each on 16 vCPUs (AMD EPYC, Intel Xeon)."]}